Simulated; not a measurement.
{"formula": "Ba4Sr15La", "space_group": "P4/mmm", "property": "orbital make-up of the electronic states", "method": {"name": "r²SCAN, with Löwdin's projections of the states", "program": "our DFT code", "known_error": "In our tests on 61 crystals, our DFT code and VASP agreed within 0.05 eV on a centre and 1 point on a share nine times in ten, but another choice of orbitals often changes a share by 10 to 60% of itself, and typically moves a centre by 0.1 eV, or by 0.3 for an early metal's d and 0.7 for a metal's p."}, "notes": ["Our DFT code projects the states on free atoms' orbitals, made orthogonal by Löwdin's method, and our own script averages over energy, so counts and shares are approximate.", "A shell's centre is the mean energy of the middle 80% of its filled states, over all its element's atoms, and its marks are the means around their 10% and 90% points. Its count includes its share of the bonds, so a formally empty shell has one too.", "Energies are from the Fermi level, and states are counted down to −12 eV, or −17 for Ba 5p and La 5d. A shell may have gaps between its marks, so its centre is a mean and needn't be a level. Weight in a distant band can pull a mark far out, and the centre too.", "Densities of states are of both spins, and are converged to about 5%, except beside narrow peaks and in dips. Those at the Fermi level are averaged over about 0.1 eV, so beside a steep edge they take in its tail.", "The rest of the states lies in shells that aren't named, such as most elements' outer s, or in no orbital, as between the atoms. Most metals' empty p shells aren't projected on, so their neighbours' counts and shares take in part of that weight.", "The empty d shells of Ba and Sr are projected on for the shares, and not for the counts.", "The d shells of Ba, Sr and La are wide enough to take in part of the neighbours' states, so their weight in the filled states and at the Fermi level can be too high.", "The f shell of La is empty in the free atom, so its count is mixed in from other states, and its weight in the filled states and at the Fermi level depends much on the projection.", "These states are calculated without spin–orbit coupling, which would split Ba 5p.", "The remaining notes are on the crystal's structure and ground state.", "r²SCAN can give a metal moments that are too large, or that the real one lacks, and can choose the wrong order."], "caution": "The crystal's structure or ground state is in some doubt; see the notes after the results.", "structure": {"cell": {"a": 6.663, "c": 25.82}, "sites": [["Ba", "2g", 0, 0, 0.1887], ["Ba", "2g", 0, 0, 0.3976], ["Sr", "1c", 0.5, 0.5, 0], ["Sr", "2e", 0, 0.5, 0.5], ["Sr", "2h", 0.5, 0.5, 0.192], ["Sr", "2h", 0.5, 0.5, 0.3977], ["Sr", "4i", 0, 0.5, 0.0894], ["Sr", "4i", 0, 0.5, 0.2952], ["La", "1a", 0, 0, 0]], "relaxed_in": "r²SCAN", "starting_structure": "a calculated one from the Alexandria database"}, "values": {"filled_shells": {"Ba 5p": {"electrons_per_atom": 6.0, "centre_eV": -14.66, "lower_mark_eV": -14.7, "upper_mark_eV": -14.6}, "La 5d": {"electrons_per_atom": 2.8, "centre_eV": -0.61, "lower_mark_eV": -1.3, "upper_mark_eV": -0.1}, "La 4f": {"electrons_per_atom": 0.03, "centre_eV": null}}, "states_at_the_fermi_level_per_eV_per_atom": 0.94, "mean_states_per_eV_per_atom_in_ranges_from_the_fermi_level": {"−1.5 to 0 eV": 0.95, "−0.3 to 0 eV": 1.01, "0 to 0.3 eV": 1.02, "0 to 1.5 eV": 2.0}, "shares_at_the_fermi_level_percent": {"Sr 4d": 51, "Ba 5d": 19, "La 5d": 12, "the rest": 18}, "states_at_the_fermi_level_per_eV_per_atom_of_its_element": {"Ba 5d": 0.87, "Sr 4d": 0.64, "La 5d": 2.16, "La 4f": 0.057}}, "ground_state": {"method": "r²SCAN", "program": "our DFT code", "energy_above_hull_meV_per_atom": 25, "magnetic_order": "ferrimagnetic", "kind_of_order_is_decided_in_this_method": false}, "notes_on_the_results": {"notes": ["La 4f's centre comes out at −0.36 eV, with marks at −1.0 and 0.0, but it holds too few electrons for those to be given as values.", "Within 1.5 eV of the Fermi level the density of states, per eV and atom and averaged over about 0.1 eV, is highest (3.31) at +1.45 eV. Within 1.5 eV of the Fermi level it is lowest (0.65) at the lower end of that range.", "The remaining notes are on the crystal's structure and ground state.", "The crystal's relaxation moved far from the starting structure.", "The magnetic order is undecided, since the runs disagree on how the lowest states rank.", "In its magnetic order, a distortion shifts atoms by up to 0.08 Å, which is averaged out in the structure that is given."]}, "run_times": {"this_property": ["Our DFT code, r²SCAN single point with density of states, with its SCF unconverged, 2 runs (40 atoms, 48 k-points, 147-point k-mesh for the density of states, spin-polarised): 29 to 48 min each on 16 vCPUs.", "Our DFT code, r²SCAN single point with density of states, 2 runs (40 atoms, 48 k-points, 147-point k-mesh for the density of states, spin-polarised): 30 to 50 min each on 32 vCPUs.", "Together these used 63 vCPU-hours.", "Of these, the runs added for the analysis of the shells (methods run: r²SCAN) used 35 vCPU-hours.", "Of these, the runs added for the analysis of the Fermi level (methods run: r²SCAN) used 29 vCPU-hours.", "A calculation may also rest on runs that weren't added for it."]}}